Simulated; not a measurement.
{"formula": "TlC3H2S", "space_group": "P-1", "property": "refractive index and optical absorption", "method": {"name": "r²SCAN by independent particles, moved to HSE06's gap, without excitons, local fields, phonons or spin–orbit coupling", "program": "dft", "known_error": "In our tests on 54 crystals with direct gaps over 1.2 eV, it missed the refractive index measured below the gap by 3% on average, while Abbe numbers were about a quarter too high, and absorption near the edge was often only half the measured."}, "notes": ["Local fields, which are strong in a molecule or a molecular ion, would lower the index most along its bonds, and can halve the birefringence. If p, d or f levels of Tl form a band edge, spin–orbit coupling mixes them, which can brighten a weak or forbidden transition, though not one that parity forbids, and can shrink the spread between polarisations.", "The onsets share the error of HSE06's gap. In our tests on 56 compounds of Tl, Pb or Bi, HSE06 without spin–orbit coupling missed the measured gap by 0.5 eV on average, and was usually too wide.", "Coordinates of k are in the reciprocal axes of the conventional cell.", "The remaining notes are on the crystal's structure and ground state.", "The gap in r²SCAN is typically 20 to 30% too narrow, by our tests.", "With spin–orbit coupling a gap in r²SCAN is usually too narrow, so it needn't be nearer the real one than the gap without."], "caution": "Some of these results are doubtful; see the notes after them.", "structure": {"cell": {"a": 6.598, "b": 6.981, "c": 9.55, "alpha": 71.03, "beta": 86.77, "gamma": 89.52}, "sites": [["Tl", "2i", 0.0426, 0.1181, 0.1377], ["Tl", "2i", 0.4995, 0.384, 0.8578], ["C", "2i", 0.0182, 0.5187, 0.3473], ["C", "2i", 0.1168, 0.3611, 0.6], ["C", "2i", 0.1346, 0.3789, 0.4507], ["C", "2i", 0.3637, 0.8625, 0.5953], ["C", "2i", 0.3782, 0.8824, 0.4457], ["C", "2i", 0.4849, 0.9793, 0.6534], ["H", "2i", 0.2092, 0.2514, 0.6768], ["H", "2i", 0.2567, 0.7531, 0.6684], ["H", "2i", 0.2825, 0.7879, 0.4059], ["H", "2i", 0.2396, 0.2819, 0.4147], ["S", "2i", 0.0407, 0.5401, 0.1577], ["S", "2i", 0.4614, 0.9589, 0.8425]], "relaxed_in": "r²SCAN", "starting_structure": "a measured one from the Crystallography Open Database"}, "values": {"refractive_index_at_long_wavelengths": 2.37, "electronic_permittivity": 5.61, "refractive_index_at_589_nm": 2.62, "refractive_index_at_589_nm_by_polarisation": {"at 6° from a": 2.48, "nearly perpendicular to the ac plane": 2.53, "at 5° from c": 2.84}, "birefringence_at_long_wavelengths": 0.261, "birefringence_at_589_nm": 0.356, "abbe_number": null, "onset_of_direct_absorption_at_1_per_μm_eV": 2.55, "onset_above_band_gap_eV": 0.18, "onset_of_direct_absorption_at_10_per_μm_eV": 2.83, "direct_absorption_at_589_nm_per_μm": 0, "efficiency_of_an_ideal_solar_cell_0.5_μm_thick_by_direct_absorption_percent": 10.9}, "ground_state": {"method": "r²SCAN", "program": "dft", "energy_above_hull_meV_per_atom": 143, "magnetic_order": "none"}, "notes_on_the_results": {"notes": ["Every transition is moved up by 0.43 eV, which makes the least direct gap 2.41 eV, as in HSE06. The band gap in HSE06 is 2.37 eV, and without phonons nothing is absorbed between the two.", "The transition across r²SCAN's least direct gap, at the zone-boundary point k = (0.5, −0.5, 0), is weak: its Kane energy 2|p|²/m is 0.13 eV, as a mean over polarisations. The first transition at that point whose mean Kane energy is 1 eV or more lies 0.72 eV higher.", "Some polarisation reaches 1 per μm at 2.53 eV, and at 2.67 eV all of them do, a spread of 0.14 eV. The first polarisation lies at 19° from c and the last at 16° from a, 83° apart.", "Up to 9 eV, the mean ε₂, smoothed, has peaks of 8.0 at 3.8 eV and 5.5 at 5.8 eV.", "The mean index rises by 0.3438 from 656 to 486 nm, for an Abbe number of 4.7, which doesn't count, since the crystal absorbs at or near those wavelengths.", "Sunlight (AM1.5G) offers 7.9 mA/cm² above the band gap of 2.37 eV, of which a film 500 nm thick on a mirror, with no reflection at its front, absorbs 5.7. With only the radiative loss of a perfect absorber with that gap, a film's efficiency would be 10.9%.", "Spin–orbit coupling, which is left out, narrows the least direct gap by 0.28 eV, and may move the onsets by as much."]}, "run_times": {"this_property": ["HSE06 single point with band energies (28 atoms, 24 k-points, bands at 7 k-points): 38 s on 16 vCPUs (AMD EPYC).", "r²SCAN single point with independent-particle optics, 2 runs (28 atoms, 48 k-points): 13 s (1 k-point for the optics, 41 empty bands) and 5.3 min (87 empty bands) on 16 vCPUs (AMD EPYC).", "Together these used 99 vCPU-minutes."]}}